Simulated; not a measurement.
{"formula": "Sr3Y2UN6", "space_group": "C2/m", "property": "refractive index and optical absorption", "method": {"name": "r²SCAN by independent particles, moved to HSE06's gap, without excitons, local fields, phonons or spin–orbit coupling", "program": "dft", "known_error": "In our tests on 54 crystals with direct gaps over 1.2 eV, it missed the refractive index measured below the gap by 3% on average, while Abbe numbers were about a quarter too high, and absorption near the edge was often only half the measured."}, "notes": ["With an empty 5f shell, the real absorption can begin far under HSE06's gap. UO₃'s begins about 1 eV under it (Wei et al., Chem. Sci. 16, 6744, 2025), and uranyl salts absorb from 2.5 eV (Skrodzki et al., Sci. Rep. 8, 11629, 2018), though our HSE06 gives UO₂F₂ a gap of 5.0 eV. If p, d or f levels of uranium form a band edge, spin–orbit coupling mixes them, which can brighten a weak or forbidden transition, though not one that parity forbids. r²SCAN misplaces the f levels of uranium, so the transitions from or to them are unreliable.", "The onsets share the error of HSE06's gap. In our three tests on gaps that end in an empty f level, HSE06 without spin–orbit coupling lay 0 to 1.1 eV above the measured optical gap.", "Coordinates of k are in the reciprocal axes of the conventional cell.", "The remaining notes are on the crystal's structure and ground state.", "In our tests against measurement, r²SCAN bound U₂N₃ too strongly, by 0.12 to 0.15 eV per atom, though it had UN's formation energy right.", "The gap in r²SCAN is typically 20 to 30% too narrow, by our tests.", "With spin–orbit coupling a gap in r²SCAN is usually too narrow, so it needn't be nearer the real one than the gap without."], "caution": "Some of these results are doubtful; see the notes after them.", "structure": {"cell": {"a": 6.121, "b": 10.597, "c": 6.323, "beta": 108.84}, "sites": [["Sr", "2a", 0, 0, 0], ["Sr", "4g", 0, 0.3318, 0], ["Y", "4h", 0, 0.1665, 0.5], ["U", "2d", 0, 0.5, 0.5], ["N", "4i", 0.2612, 0, 0.7046], ["N", "8j", 0.2224, 0.346, 0.7055]], "relaxed_in": "r²SCAN", "starting_structure": "a calculated one from the Alexandria database"}, "values": {"refractive_index_at_long_wavelengths": 2.56, "electronic_permittivity": 6.55, "refractive_index_at_589_nm": 2.84, "refractive_index_at_589_nm_by_polarisation": {"perpendicular to the ab plane": 2.74, "along a": 2.88, "along b": 2.89}, "birefringence_at_long_wavelengths": 0.089, "birefringence_at_589_nm": 0.143, "abbe_number": null, "onset_of_direct_absorption_at_1_per_μm_eV": 2.44, "onset_above_band_gap_eV": 0.08, "onset_of_direct_absorption_at_10_per_μm_eV": 2.59, "direct_absorption_at_589_nm_per_μm": 0, "efficiency_of_an_ideal_solar_cell_0.5_μm_thick_by_direct_absorption_percent": 13.3}, "ground_state": {"method": "r²SCAN", "program": "dft", "energy_above_hull_meV_per_atom": 0, "magnetic_order": "none"}, "notes_on_the_results": {"notes": ["Every transition is moved up by 0.73 eV, which makes the least direct gap 2.42 eV, as in HSE06. The band gap in HSE06 is 2.36 eV, and without phonons nothing is absorbed between the two.", "The transition across r²SCAN's least direct gap, at a point near k = (0.17, 1, 0.39), is weak: its Kane energy 2|p|²/m is 0.08 eV, as a mean over polarisations. The first transition at that point whose mean Kane energy is 1 eV or more lies 1.69 eV higher.", "The polarisations' onsets lie close together: their spread, from where one reaches 1 per μm to where all do, is 0.07 eV.", "Up to 9 eV, the mean ε₂, smoothed by 0.1 eV, has a peak of 6.1 at 5.1 eV.", "The mean index rises by 0.4481 from 656 to 486 nm, for an Abbe number of 4.1, which doesn't count, since the crystal absorbs at or near those wavelengths.", "Sunlight (AM1.5G) offers 8.1 mA/cm² above the band gap of 2.36 eV, of which a film 500 nm thick on a mirror, with no reflection at its front, absorbs 7.0 by direct transitions. With only the radiative loss of a perfect absorber with that gap, a film's efficiency would be 13.3%.", "Spin–orbit coupling, which is left out, narrows the least direct gap by 0.15 eV, and may move the onsets by as much."]}, "run_times": {"this_property": ["HSE06 single point with band energies (12 atoms, 60 k-points, bands at 11 k-points): 2.1 min on 16 vCPUs (Intel Xeon).", "r²SCAN single point with independent-particle optics (12 atoms, 100 k-points, 126 bands, k·p interpolation between the k-points): 98 s on 4 vCPUs (AMD EPYC).", "r²SCAN single point with independent-particle optics (12 atoms, 100 k-points, 1 k-point for the optics, 56 empty bands): 26 s on 4 vCPUs (Intel Xeon).", "Together these used 43 vCPU-minutes."]}}